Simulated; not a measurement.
{"material": "amorphous In₅₂Sn₃₆Ge₁₂ oxide", "nominal_atomic_percent": {"Ge": 4.38, "In": 18.98, "O": 63.5, "Sn": 13.14}, "how_its_cells_were_made": "The learned potential PET-MAD-S 1.6 cooled 6 melts of about 99 atoms (starting temperature 3500 to 4100 K) at 78 to 91 K/ps, with its pressure corrected to DFT's, to 45% of their starting temperature, and then to 300 K in a few ps. VASP, in r²SCAN+rVV10 without spin, then relaxed each glass's atoms and volume at 0 K. Springs kept the hot anions from pairing. So fast a quench leaves more disorder than a real glass has, and the composition may really crystallise or unmix.", "cells": 6, "density": {"method": "The volume that VASP's r²SCAN+rVV10 gave after the learned potential's quench.", "known_error": "It was 4% from the measured density (root mean square) in 45 oxide glasses and dense films.", "g_per_cm3": 6.54}, "thermal_conductivity": {"method": "Calculated by the harmonic theory of Allen and Feldman, in r²SCAN+rVV10 without spin, by our plane-wave PAW DFT code. That relaxed each cell's atoms again at its volume, to 0.003 eV/Å, and found its force constants by perturbation theory, at 500 eV and Γ. They were interpolated to 4×4×4 wavevectors, with the long-ranged forces of the Born charges. A mode's diffusivity sums its couplings to the others by the heat flux, and we gave that sum's delta function a Gaussian's standard deviation of 1 to 1.1 meV, which is four spacings of the lower half of the modes. The modes have Bose–Einstein statistics, and the structure is frozen at every temperature. Anharmonicity, the long free paths of sound waves, any electrons' heat and a film's interfaces are left out.", "known_error": "It usually reads low, and it failed its check on films. For about 55 bulk oxide glasses at room temperature, it gave a median 0.8 of the measured value, and 0.65 to 1.1 for eight in ten. About a quarter of those were measured as diffusivities, which we multiplied by our own heat capacities. For 19 oxide and nitride films the median was 0.8 too, but that range was 0.5 to 1.6, and it predicted the changes between one laboratory's films no better than assuming none. In–Zn and In–Ga–Zn oxides read 0.45 to 0.75, and no oxide of Hf or Zr could be checked. Other temperatures are nearly unchecked, and the cold values can be much lower still, as Si₃N₄'s was at 100 K.", "numerical_tests": "In tests on three to fourteen oxide cells each, other k-points, a higher cutoff or HSE06 moved the value at 300 K by under 2%. Twice the atoms moved Al₂O₃'s by 2%, and SiO₂'s by −1 ± 8%. VASP's force constants, with our own sum, agreed within 3% in two cells.", "at_300_k_w_per_m_k": 0.764, "its_standard_error_over_the_cells": 0.01, "by_cell_at_300_k_w_per_m_k": {"1": 0.781, "2": 0.768, "3": 0.704, "4": 0.76, "5": 0.788, "6": 0.783}, "thermal_diffusivity_at_300_k_mm2_per_s": 0.311, "by_temperature_w_per_m_k": {"100 K": 0.424, "150 K": 0.558, "200 K": 0.652, "250 K": 0.718, "300 K": 0.764, "400 K": 0.82, "500 K": 0.851, "600 K": 0.87}}, "minimum_thermal_conductivity": {"method": "Cahill and Pohl's formula, for comparison, with the speeds of sound from Voigt's averages of VASP's r²SCAN+rVV10 elastic constants. For those a learned potential proposed how the ions follow a strain.", "known_error": "For about 75 oxides and nitrides, the value at 300 K was a median 1.0 times the measured one, and 0.7 to 1.6 for eight in ten. Such cells' Young's moduli average about a fifth under the measured ones, so the speeds are probably a tenth low.", "longitudinal_and_transverse_speeds_km_per_s": [5.07, 2.54], "at_300_k_w_per_m_k": 0.92, "at_high_temperature_w_per_m_k": 1.0}, "thermodynamics": {"method": "Our harmonic sums over the same r²SCAN+rVV10 modes of our DFT code, at constant volume.", "known_error": "They weren't checked against measurements. They leave out anharmonicity, expansion, the glass transition and the configurational entropy.", "heat_capacity_j_per_g_k": {"100 K": 0.163, "150 K": 0.239, "200 K": 0.299, "250 K": 0.343, "300 K": 0.376, "400 K": 0.417, "500 K": 0.441, "600 K": 0.455}, "vibrational_entropy_at_300_k_j_per_k_and_mole_of_atoms": 20.7, "zero_point_energy_mev_per_atom": 66.3}, "vibrations": {"method": "Our sums over the same harmonic r²SCAN+rVV10 modes and Allen–Feldman diffusivities of our DFT code, with the cells pooled. A participation ratio is 1 where all atoms share a mode's energy equally.", "known_error": "They weren't checked against measurements. In four cells of various glasses, VASP's wavenumbers agreed within about 5 cm⁻¹ (root mean square). So small a cell describes the lowest band poorly, and overstates a localised mode's participation ratio.", "columns": ["per cent of the modes", "their mean diffusivity in mm²/s", "per cent of the conductivity at 300 K", "their mean participation ratio at Γ", "per cent of the infrared intensity at Γ, by the Born charges of every cell"], "by_wavenumber_per_cm": {"0 to 50": [1.8, 0.823, 6.2, 0.15, 0.3], "50 to 100": [8.3, 0.485, 16.7, 0.26, 1.0], "100 to 150": [10.7, 0.424, 18.5, 0.31, 2.4], "150 to 200": [9.8, 0.373, 14.5, 0.37, 4.1], "200 to 250": [9.0, 0.286, 9.8, 0.38, 5.9], "250 to 300": [7.8, 0.222, 6.3, 0.36, 7.7], "300 to 350": [6.1, 0.196, 4.1, 0.29, 7.7], "350 to 400": [5.7, 0.203, 3.8, 0.26, 11.1], "400 to 450": [6.1, 0.223, 4.1, 0.27, 11.5], "450 to 500": [6.4, 0.251, 4.5, 0.26, 13.1], "500 to 550": [6.0, 0.251, 3.9, 0.27, 10.4], "550 to 600": [5.6, 0.226, 2.9, 0.22, 7.2], "600 to 650": [5.2, 0.209, 2.3, 0.21, 6.1], "650 to 700": [4.8, 0.18, 1.6, 0.16, 5.1], "700 to 750": [3.4, 0.101, 0.6, 0.11, 2.9], "750 to 800": [2.0, 0.047, 0.1, 0.06, 1.7], "800 to 850": [1.2, 0.022, 0.0, 0.03, 1.4], "850 to 900": [0.2, 0.009, 0.0, 0.02, 0.3]}}, "dielectric_response": {"method": "Perturbation theory in r²SCAN+rVV10 by our DFT code, on a shifted 2×2×2 mesh, with the ions' part from the harmonic modes at Γ. One soft mode can dominate that part in a cell, so these are medians over every cell.", "known_error": "These weren't themselves checked against measurements. In 356 oxide cells both constants were a median 2% above those of a method in VASP, whose static constant erred by about 25% against measured oxides. That one was 1.6 to 1.8 times too high for five of nine films with much La or Zr, and only 0.4 to 0.6 of the four highest measured constants, those of Nb₂O₅, SrTa₂O₆, LaLuO₃ and a bismuth borate.", "electronic_dielectric_constant": 4.29, "static_dielectric_constant": 15.7, "mean_born_charges_e": {"Ge": 3.6, "In": 3.34, "O": -2.08, "Sn": 4.03}}, "run_times": ["r²SCAN+rVV10 relaxation, perturbation theory with a field and Allen–Feldman sums in our DFT code, 6 runs (96 to 104 atoms): 585 to 728 s each on 16 vCPUs (AMD EPYC)."]}